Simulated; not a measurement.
{"formula": "NiI2F2", "space_group": "Cmmm", "property": "orbital make-up of the electronic states", "method": {"name": "r²SCAN+U+rVV10 (U = 2.4 eV on Ni), with Löwdin's projections of the states", "program": "our DFT code", "known_error": "In our tests on eleven compounds of Cr to Ni, VASP's U, which acts on other orbitals than our DFT code's, gave the d states 1 to 9 points more of the valence edge, in one made the lowest empty state another band's, and moved the d states' centre up by up to 0.4 eV and the anion's p down by up to 0.6 in the five where those were compared, while another choice of orbitals often changes a share by 10 to 60% of itself."}, "notes": ["Our DFT code projects the states on free atoms' orbitals, made orthogonal by Löwdin's method, and our own script averages over energy, so counts and shares are approximate.", "A shell's centre is the mean energy of the middle 80% of its filled states, over all its element's atoms, and its marks are the means around their 10% and 90% points. Its count includes its share of the bonds, so a formally empty shell has one too.", "What a shell has below the lowest energy that is counted, as in the 2s bands of N, O and F, is left out, so its count can be short.", "Energies are from the Fermi level, and states are counted down to −12 eV. A shell may have gaps between its marks, so its centre is a mean and needn't be a level. Weight in a distant band can pull a mark far out, and the centre too.", "The U lowers the filled states of the shell that it acts on and raises the empty ones, so these figures depend on its size.", "Densities of states are of both spins, and are converged to about 5%, except beside narrow peaks and in dips. Those at the Fermi level are averaged over about 0.1 eV, so beside a steep edge they take in its tail.", "The rest of the states lies in shells that aren't named, such as most elements' outer s, or in no orbital, as between the atoms. Most metals' empty p shells aren't projected on, so their neighbours' counts and shares take in part of that weight.", "These states are calculated without spin–orbit coupling, which would split I 5p.", "The remaining notes are on the crystal's structure and ground state.", "r²SCAN+U+rVV10 can choose the wrong magnetic order, or give one to a crystal that really has none."], "caution": "The crystal's structure or ground state is in some doubt; see the notes after the results.", "structure": {"cell": {"a": 6.277, "b": 7.861, "c": 3.976}, "sites": [["Ni", "2a", 0, 0, 0], ["I", "4j", 0, 0.2474, 0.5], ["F", "4g", 0.2876, 0, 0]], "relaxed_in": "r²SCAN+U+rVV10 (U = 2.4 eV on Ni)", "starting_structure": "a calculated one from the Open Quantum Materials Database"}, "values": {"filled_shells": {"Ni 3d": {"electrons_per_atom": 8.2, "centre_eV": -3.65, "lower_mark_eV": -5.4, "upper_mark_eV": -1.4}, "I 5p": {"electrons_per_atom": 4.8, "centre_eV": -2.44, "lower_mark_eV": -4.9, "upper_mark_eV": -0.6}, "F 2p": {"electrons_per_atom": 5.7, "centre_eV": -3.19, "lower_mark_eV": -5.2, "upper_mark_eV": -1.2}}, "states_at_the_fermi_level_per_eV_per_atom": 0.57, "mean_states_per_eV_per_atom_in_ranges_from_the_fermi_level": {"−1.5 to 0 eV": 0.83, "−0.3 to 0 eV": 0.49, "0 to 0.3 eV": 0.48, "0 to 1.5 eV": 0.18}, "shares_at_the_fermi_level_percent": {"I 5p": 57, "F 2p": 24, "Ni 3d": 17, "the rest": 2}, "states_at_the_fermi_level_per_eV_per_atom_of_its_element": {"Ni 3d": 0.5, "I 5p": 0.82, "F 2p": 0.34}}, "ground_state": {"method": "r²SCAN+U+rVV10", "program": "our DFT code", "energy_above_hull_meV_per_atom": 492, "magnetic_order": "ferromagnetic"}, "notes_on_the_results": {"notes": ["Within 1.5 eV of the Fermi level the density of states, per eV and atom and averaged over about 0.1 eV, is highest (1.42) at −1.45 eV. It stays above half of that from −2.12 to −0.68 eV, which reaches beyond those 1.5 eV. Within 1.5 eV of the Fermi level it is lowest (0.091) at +0.75 eV.", "The remaining notes are on the crystal's structure and ground state.", "The electrons with a U may settle in several states, and this is the lowest that a search found in this cell.", "The crystal comes out as a metal with its U, which suits insulators: a U favours moments, and an order of charges or orbitals that would open a gap can be missed."]}, "run_times": {"this_property": ["Our DFT code, r²SCAN+U+rVV10 single point with density of states, 2 runs (5 atoms, 3,332-point k-mesh for the density of states, spin-polarised): 48 s (441 k-points) and 55 s (1,694 k-points) on 16 vCPUs (Intel Xeon)."]}}